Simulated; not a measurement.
{"formula": "Nd4N2S3", "space_group": "C2/m", "property": "relaxed structure and formation energy", "method": {"name": "r²SCAN", "program": "our DFT code", "known_error": "On compounds of trivalent lanthanides with 4f in the core in our tests, it missed measured volumes by 1.5% and five formation enthalpies by 0.1 eV per atom on average. Its competing phases and elements may have used any of our builds. Put on one zero, their energies agreed within 0.13 meV per atom in nine of ten, but about one magnetic run in fifty ended in another state."}, "notes": ["A learned potential took the relaxation's first steps, and DFT finished it. No distortion of lower symmetry was looked for, except any that an order of spins or orbitals brings, so the crystal may be unstable against one.", "The hull is built from a list of measured and predicted phases of these elements, in the same method. Most of those were relaxed by a learned potential and then loosely by DFT, which in a few left the potential's cell as it was.", "A label such as Nd1 counts that element's sites, in the structure's order.", "The formation energy is relative to double hcp Nd, N₂ molecules and orthorhombic S₈.", "Nd is calculated as trivalent, with its 4f electrons held in the core, so their moment and levels are left out. Its PAW file is pslibrary's, regenerated with an added f projector that was set by agreement with VASP.", "Holding 4f in the core leaves false steps in formation energy from one lanthanide to the next. The energy above the hull mostly cancels these steps. A frozen 4f shell overstates the lanthanides' contraction. In our r²SCAN tests against measured cells, insulators' volumes were typically 2% too large with Pr or Nd and 1 to 2% too small with Dy to Tm, against 0.5% too large with Y, La or Lu.", "The gap in r²SCAN is typically 20 to 30% too narrow, by our tests."], "values": {"formation_energy_eV_per_atom": -2.105, "energy_above_hull_meV_per_atom": 0, "band_gap_eV": 1.51, "gap_is_direct": false, "least_direct_gap_eV": 1.55, "density_g_per_cm3": 5.4, "volume_Å3_per_atom": 23.95, "magnetic_order_without_4f_moments": "none", "dimensions_of_bonding": 3, "is_polar": false, "nearest_neighbours_Å": {"Nd–N": 2.24, "Nd–S": 2.83}, "neighbours": {"Nd1": "3 N (1 at 2.34 and 2 at 2.43 Å) and 3 S (1 at 3.01 and 2 at 3.04 Å)", "Nd2": "1 N at 2.24 Å and 5 S (2 at 2.83, 2 at 2.92 and 1 at 3.16 Å) [NdNS₅ octahedron, uneven bonds, angles 83 to 105°]", "N": "4 Nd (1 at 2.24, 1 at 2.34 and 2 at 2.43 Å)", "S1": "6 Nd (4 at 2.92 and 2 at 3.01 Å)", "S2": "5 Nd (2 at 2.83, 2 at 3.04 and 1 at 3.16 Å)"}, "shortest_distances_of_other_pairs_Å": {"Nd–Nd": 3.57}, "lowest_mixture_of_other_formulas": [{"formula": "Nd3NS3", "space_group": "Pnma", "share_of_atoms": 0.778, "formation_energy_eV_per_atom": -2.213, "structure_is_from": "the Materials Project"}, {"formula": "NdN", "space_group": "Fm-3m", "share_of_atoms": 0.222, "formation_energy_eV_per_atom": -1.59, "structure_is_from": "the Materials Project"}], "energy_above_that_mixture_meV_per_atom": -30}, "structure": {"cell": {"a": 13.468, "b": 3.995, "c": 10.321, "beta": 129.06}, "sites": [["Nd", "4i", 0.2456, 0, 0.3534], ["Nd", "4i", 0.4365, 0, 0.1432], ["N", "4i", 0.3534, 0, 0.6402], ["S", "2a", 0, 0, 0], ["S", "4i", 0.1686, 0, 0.7806]], "relaxed_in": "r²SCAN", "before_relaxation": {"source": "a calculated one, made by putting other elements into a structure from the Materials Project or the Crystallography Open Database and relaxing it with the learned potential PET-OMat", "space_group": "C2/m", "cell": {"a": 13.473, "b": 3.996, "c": 10.316, "beta": 128.9}, "sites": [["Nd", "4i", 0.2452, 0, 0.3529], ["Nd", "4i", 0.437, 0, 0.1443], ["N", "4i", 0.3529, 0, 0.6396], ["S", "2a", 0, 0, 0], ["S", "4i", 0.1677, 0, 0.7797]]}}, "notes_on_the_results": {"notes": ["Through its 3 N and 3 S, Nd1 shares edges with 9 Nd, and corners with 4 Nd (Nd–N/S–Nd 131 to 180°). Through its 1 N and 5 S, Nd2 shares edges with 10 Nd, and corners with 5 Nd (Nd–N/S–Nd 131 to 180°).", "Learned potentials relaxed some other structures of this formula and put them higher, and DFT didn't calculate them, so one may still be lower. The nearest are in space groups C2/c and Pnnm, and are estimated to lie about 10 and 10 meV per atom higher.", "The relaxed crystal is itself among the listed phases, one built by analogy with a form of Sm₄N₂S₃.", "No moments survive from a start with parallel spins.", "The band gap is indirect, from the zone-boundary point k = (1, 0, −0.5) to the zone-boundary point k = (1, 0, 0). The least direct gap lies at the zone-boundary point k = (1, 0, −0.5). Here k is in the reciprocal axes of the conventional cell."]}, "run_times": {"relaxation_and_ground_state": ["The learned potential PET-OMat, first guess at the structure, which DFT may not use (9 atoms): 7 s on 4 vCPUs (Intel Xeon).", "Our DFT code, r²SCAN single point, 2 runs (9 atoms): 15 s (48 k-points, spin-polarised) and 22 s (180 k-points) on 4 vCPUs (Intel Xeon).", "Our DFT code, r²SCAN relaxation (9 atoms, 48 k-points, 6 steps): 15 s on 4 vCPUs (Intel Xeon).", "Our DFT code, r²SCAN single point with band energies, 2 runs (9 atoms, 48 k-points): 11 s (bands at 23 k-points) and 20 s (bands at 90 k-points) on 4 vCPUs (Intel Xeon).", "Together these used 6.0 vCPU-minutes."]}}